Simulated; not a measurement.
{"formula": "CuSe", "space_group": "Cmcm", "property": "surface energy and work function", "of": {"face": "(0 1 0)", "termination": "Cu, with half a plane of Se at 1.21 Å, 2 Cu at 1.87 Å and 2 Se at 2.83 Å beneath it as cut"}, "method": {"name": "r²SCAN on a slab", "program": "dft", "known_error": "In our r²SCAN tests, work functions were 0.2 eV too low on average and up to 0.7 (37 faces of 16 crystals), and five elements' mean surface energies within 21% of measurement; compounds' are untested."}, "notes": ["The surface stress is rough: in our test on one face of a metal, it went from 0.8 to 1.9 N/m with the mesh and the thickness.", "The cut isn't flat, but goes round some atoms.", "The cut breaks 8.9 Cu–Se (2.29 to 2.44 Å) and 5.9 Cu–Cu (2.89 Å) bonds per nm², for the two new faces together.", "The slab is bare and stoichiometric. A learned potential (PET-OMat) chose its cut and starting positions, from which r²SCAN relaxed it, with its middle held. A reconstruction may have been missed, and no other thickness was tried.", "The remaining notes are on the crystal's structure and ground state.", "A real form can lie above another if it is made at high pressure or temperature. DFT can also misrank two forms, as r²SCAN puts rutile above anatase, and hcp Co above bcc."], "caution": "Some of these results are doubtful; see the notes after them.", "values": {"surface_energy_J_per_m2": 0.35, "work_function_eV": 4.98, "tensile_surface_stress_averaged_over_directions_N_per_m": 0.4, "outer_atoms_move_out_from_slab_middle_A": {"Cu": -1.96}}, "structure": {"cell": {"a": 3.933, "b": 6.993, "c": 17.148}, "sites": [["Cu", "4c", 0, 0.081, 0.25], ["Cu", "8f", 0, 0.1522, 0.6112], ["Se", "4c", 0, 0.7538, 0.25], ["Se", "8f", 0, 0.4857, 0.5699]], "relaxed_in": "r²SCAN", "starting_structure": "a calculated one from the Materials Project", "slab": {"atoms": 36, "thickness_A": 10.5, "surface_cell": {"a": 3.93, "b": 17.15, "gamma": 90.0}}}, "ground_state": {"method": "r²SCAN", "program": "dft", "energy_above_hull_meV_per_atom": 19, "magnetic_order": "none"}, "notes_on_the_results": {"notes": ["Relaxing forms new Cu–Cu bonds of 2.53 Å in place of severed ones.", "It moves Cu atoms by up to 2.0 Å, so the values are of a face that has rearranged, and may no longer end as it was cut.", "The atoms of so soft a crystal can stay where the learned potential left them, with forces under the limit, so the outer atoms' moves are unsure.", "The remaining notes are on the crystal's structure and ground state.", "The crystal lies 19 meV per atom above another structure of this formula, one from our own calculations in space group P-3m1."]}, "run_times": {"this_property": ["The learned potential PET-OMat, first guess at the structure, which DFT may not use (12 atoms): 15 s on 4 vCPUs (AMD EPYC).", "The learned potential PET-OMat, screening and relaxations of candidate slabs, 3 runs (at most 112 atoms): from 2.1 min (1 face) to 8.4 min (14 faces) on 16 vCPUs (AMD EPYC), summing to 13 min.", "r²SCAN relaxation in a fixed cell, 3 runs (cell with vacuum): from 19 s (12 atoms, 90 k-points, 8 steps) to 2.3 min (36 atoms, 30 k-points, 6 steps) on 16 vCPUs, summing to 4.1 min.", "r²SCAN single point, 6 runs: from 19 s (12 atoms, 784 k-points) to 1.9 min (36 atoms, 56 k-points, cell with vacuum) on 16 vCPUs, summing to 5.3 min.", "Together these used 6.0 vCPU-hours.", "These runs were for 3 cuts of its faces together."]}}